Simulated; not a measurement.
{"formula": "La4MgCo", "space_group": "C2/c", "property": "relaxed structure and formation energy", "method": {"name": "r²SCAN", "program": "dft", "known_error": "On magnetic metals in our tests, it missed measured formation enthalpies by 0.08 eV per atom and volumes by 2% on average. Its competing phases and elements may have used any of our builds. Put on one zero, their energies agreed within 0.13 meV per atom in nine of ten, but about one magnetic run in fifty ended in another state."}, "notes": ["A learned potential took the relaxation's first steps, and DFT finished it. No distortion of lower symmetry was looked for, except any that an order of spins or orbitals brings, so the crystal may be unstable against one.", "The hull is built from a list of measured and predicted phases of these elements, in the same method. Most of those were relaxed by a learned potential and then loosely by DFT, which in a few left the potential's cell as it was.", "In our tests the cohesive energies of 22 transition metals missed by 0.4 eV per atom on average, and a compound carries its elements' errors in proportion.", "The states at the Fermi level are averaged over about 0.1 eV.", "A label such as La1 counts that element's sites, in the structure's order.", "The formation energy is relative to double hcp La, hcp Mg and ferromagnetic fcc Co (lower in r²SCAN than its usual form).", "r²SCAN puts the magnetic metals Cr, Fe and Co too low in energy beside many of their compounds, so one that has been made can seem unstable, most of all where that element is among its competing phases. In our tests, the formation energies of CoSb, Co₂P, Zr₂Co, HfCo₂, FeGe, FeSi and Cr₃Si lay about 0.1 to 0.2 eV per atom above measured ones, but those of Pt's alloys with Cr or Fe (CrPt₃, FePt, FePt₃ and Fe₃Pt) lay about as far below.", "r²SCAN can give a metal moments that are too large, or that the real one lacks, and can choose the wrong order."], "caution": "Some of these results are doubtful; see the notes after them.", "structure": {"cell": {"a": 9.475, "b": 13.005, "c": 6.301, "beta": 107.42}, "sites": [["La", "8f", 0.1104, 0.1532, 0.0481], ["La", "8f", 0.2173, 0.4042, 0.3894], ["Mg", "4e", 0, 0.6186, 0.25], ["Co", "4e", 0, -0.0018, 0.25]], "relaxed_in": "r²SCAN", "before_relaxation": {"source": "a calculated one from the Alexandria database", "space_group": "C2/c", "cell": {"a": 9.075, "b": 14.175, "c": 6.178, "beta": 112.35}, "sites": [["La", "8f", 0.1169, 0.1853, 0.0772], ["La", "8f", 0.2492, 0.4272, 0.3624], ["Mg", "4e", 0, 0.6144, 0.25], ["Co", "4e", 0, 0.0022, 0.25]]}}, "values": {"formation_energy_eV_per_atom": -0.017, "energy_above_hull_meV_per_atom": 60, "cohesive_energy_eV_per_atom": 3.71, "band_gap_eV": 0.0, "states_at_fermi_level_per_eV_per_atom": 0.95, "unenhanced_sommerfeld_coefficient_mJ_per_K2_per_mol_of_atoms": 2.23, "density_g_per_cm3": 5.73, "volume_Å3_per_atom": 30.87, "magnetic_order": "ferromagnetic", "kind_of_order_is_decided_in_this_method": true, "net_moment_μB_per_formula_unit": 0.56, "dimensions_of_bonding": 3, "is_polar": false, "nearest_neighbours_Å": {"La–Co": 2.71, "La–Mg": 3.42}, "neighbours": {"La1": "2 Co at 2.71 and 2.75 Å (71° apart), 2 Mg at 3.50 and 3.55 Å and 8 La at 3.51 to 3.87 Å", "La2": "2 Co at 3.21 and 3.29 Å, 3 Mg (1 at 3.42, 1 at 3.51 and 1 at 3.95 Å) and 8 La at 3.51 to 4.02 Å", "Mg": "10 La at 3.42 to 3.95 Å", "Co": "8 La (4 at 2.71 to 2.75 and 4 at 3.21 to 3.29 Å) and 2 Co at 3.15 Å"}, "lowest_mixture_of_other_formulas": [{"formula": "La4Co", "space_group": "I4_1/amd", "share_of_atoms": 0.556, "formation_energy_eV_per_atom": -0.05, "structure_is_from": "Alexandria"}, {"formula": "LaMg", "space_group": "Pm-3m", "share_of_atoms": 0.333, "formation_energy_eV_per_atom": -0.125, "structure_is_from": "the Materials Project"}, {"formula": "LaCo", "space_group": "P6_3/mmc", "share_of_atoms": 0.111, "formation_energy_eV_per_atom": -0.07, "structure_is_from": "our own calculations"}], "energy_above_that_mixture_meV_per_atom": 60}, "notes_on_the_results": {"notes": ["The crystal's relaxation moved far from the starting structure.", "Another structure of this formula, one from the Materials Project in space group F-43m, lies 41 meV per atom below the crystal. That structure has a formation energy of −0.058 eV per atom and 29.7 Å³ per atom, and is listed with 24 atoms in its primitive cell. On its own mesh of k-points, that structure's gap is zero in r²SCAN. The Materials Project or the COD lists a sample in that space group."]}, "run_times": {"relaxation_and_ground_state": ["The learned potential PET-OMat, first guess at the structure, which DFT may not use (12 atoms): 6 s on 4 vCPUs (AMD EPYC).", "r²SCAN single point, 2 runs (12 atoms): 26 s (96 k-points, light settings) and 45 s (24 k-points, spin-polarised) on 4 vCPUs (Intel Xeon).", "r²SCAN single point, 21 runs (spin-polarised): from 21 s (12 atoms, 96 k-points, light settings) to 4.0 min (12 atoms, 240 k-points) on 16 vCPUs (Intel Xeon), summing to 23 min.", "r²SCAN relaxation, 2 runs (12 atoms, spin-polarised): 67 s (96 k-points, 4 steps) and 2.1 min (105 k-points, 10 steps) on 16 vCPUs (Intel Xeon).", "r²SCAN single point with band energies (12 atoms, 240 k-points, bands at 188 k-points, spin-polarised): 3.0 min on 16 vCPUs (Intel Xeon).", "Together these used 7.8 vCPU-hours."]}}